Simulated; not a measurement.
{"formula": "Cs2MoO2S2", "space_group": "P2_1/c", "property": "refractive index and optical absorption", "method": {"name": "r²SCAN+rVV10 by independent particles, moved to HSE06's gap, without excitons, local fields, phonons or spin–orbit coupling", "program": "dft", "known_error": "In our tests on 54 crystals with direct gaps over 1.2 eV, it missed the refractive index measured below the gap by 3% on average, while Abbe numbers were about a quarter too high, and absorption near the edge was often only half the measured."}, "notes": ["The onsets share the error of HSE06's gap. In our tests on 25 oxides of early transition metals to which it gave 2 to 4 eV, HSE06 missed the measured gap, mostly an edge of absorption, by 0.4 eV on average, and was usually too wide.", "Coordinates of k are in the reciprocal axes of the conventional cell.", "The remaining notes are on the crystal's structure and ground state.", "The gap in r²SCAN+rVV10 is typically 20 to 30% too narrow, by our tests."], "structure": {"cell": {"a": 7.014, "b": 8.845, "c": 14.189, "beta": 116.24}, "sites": [["Cs", "4e", 0.1563, 0.1953, 0.4495], ["Cs", "4e", 0.3418, 0.52, 0.6968], ["Mo", "4e", 0.2222, 0.7189, 0.4131], ["O", "4e", 0.151, 0.5411, 0.4396], ["O", "4e", 0.408, 0.7088, 0.3626], ["S", "4e", 0.0667, 0.1578, 0.6972], ["S", "4e", 0.366, 0.6544, 0.0638]], "relaxed_in": "r²SCAN+rVV10", "starting_structure": "a calculated one from the Materials Cloud three-dimensional crystals database, as copied in the data set Massive Atomic Diversity"}, "values": {"refractive_index_at_long_wavelengths": 2.0, "electronic_permittivity": 4.01, "refractive_index_at_589_nm": 2.1, "refractive_index_at_589_nm_by_polarisation": {"at 24° from a": 1.98, "along b": 2.03, "at 50° from c": 2.28}, "birefringence_at_long_wavelengths": 0.203, "birefringence_at_589_nm": 0.298, "abbe_number": 12, "onset_of_direct_absorption_at_1_per_μm_eV": 3.48, "onset_above_band_gap_eV": 0.14, "onset_of_direct_absorption_at_10_per_μm_eV": 3.54, "direct_absorption_at_589_nm_per_μm": 0, "efficiency_of_an_ideal_solar_cell_0.5_μm_thick_by_direct_absorption_percent": 1.4}, "ground_state": {"method": "r²SCAN+rVV10", "program": "dft", "energy_above_hull_meV_per_atom": 7, "magnetic_order": "none"}, "notes_on_the_results": {"notes": ["Every transition is moved up by 0.65 eV, which makes the least direct gap 3.36 eV, as in HSE06. The band gap in HSE06 is 3.34 eV, and without phonons nothing is absorbed between the two.", "The transition across r²SCAN+rVV10's least direct gap, at a point near k = (0.12, 0, −0.24), is forbidden or nearly so: its Kane energy 2|p|²/m is under 0.01 eV. The first transition at that point whose mean Kane energy is 1 eV or more lies 0.30 eV higher.", "Some polarisation reaches 1 per μm at 3.47 eV, and at 3.81 eV all of them do, a spread of 0.34 eV. The first polarisation lies at 50° from c and the last at 22° from a, 89° apart.", "Up to 10 eV, the mean ε₂, smoothed, has 7 peaks, of which the lowest in energy and the most prominent are 4.3 at 3.8 eV, 3.3 at 4.4 eV, 3.8 at 6.0 eV and 5.3 at 6.9 eV.", "The remaining notes are on the crystal's structure and ground state.", "The crystal lies 7 meV per atom above another structure of this formula, one from the Materials Project in space group C2/c."]}, "run_times": {"this_property": ["HSE06 single point with band energies (28 atoms, 18 k-points, bands at 7 k-points): 45 s on 32 vCPUs (AMD EPYC).", "r²SCAN+rVV10 single point with independent-particle optics, 2 runs (28 atoms, 24 k-points): 51 s (1 k-point for the optics, 80 empty bands) and 15 min (160 empty bands) on 16 vCPUs (AMD EPYC).", "Together these used 4.5 vCPU-hours."]}}